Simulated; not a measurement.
{"material": "amorphous SiO₂/largely crystalline HfO₂ with an oxide layer of 75% Sc and 25% Y", "family": "dipole layers between amorphous silica and largely crystalline hafnia", "design": {"dopant": "Y", "codopant": "Sc", "share": 75}, "added_cations_1e14_per_cm2": {"Sc": 5.44, "Y": 1.81}, "method": "Learned potentials made this structure. NEP89 quenched the two films, and PET-MAD relaxed them, and then, with every mass set to 25 u, melted the middle of the stack at 5000 K, held it at 3200 K for 4.5 ps, cooled it to 1400 K in 9 ps and then to 100 K, and relaxed it. r²SCAN at 500 eV (PAW, Γ point, dipole correction) then relaxed it for up to 12 steps, towards 0.12 eV/Å. Atoms tagged 0 stayed where the potentials put them, and those tagged 2 moved as one body. The undoped stacks' and crystalline oxides' values were calculated beforehand in the DFT code, with the same PAW files. A threshold shift is the vacuum step of a blank, which is the same stack with a layer of HfO₂, less this stack's.", "check_against_measurements": "This method missed its check: for six elements, differences between mean shifts were 0.32 V off, where 0.25 was allowed and predicting no change gives 0.44. That supports a large change's direction, and not its size. The other quantities are unchecked. Measured with Sc alone, in other stacks: −0.05 V for a whole film of its oxide, with fixed charge taken out (Adachi et al., ECS Transactions 11(4), 157, 2007). Measured with Y alone, in other stacks: −0.14 V for 0.1 nm of its oxide, and −0.22 V for 0.7 nm (Zheng et al., IEEE Transactions on Electron Devices, 2022).", "limits": "There is no silicon channel, gate metal or fixed charge, and the layer was put at the interface by hand. The potentials have no explicit long-range electrostatics. PET-MAD's energies favour large dipoles more than r²SCAN's do, so it probably exaggerates differences between layers. The slab's free faces can set its gap. The melt's height is fixed by an assumed volume for each oxide, which the added thickness mostly repeats.", "note": "This is one small glass. Its step scatters from glass to glass by 0.6 to 1.2 V, depending on the layer, so only the mean of many is a prediction. A state's shares are as the DFT code divides it among the atoms, and another division would give other shares.", "zero_of_the_shifts": "The blank only adds HfO₂ to HfO₂, which should shift nothing, yet its vacuum step lies 0.26 ± 0.05 V from that of the stack with no layer, for an unknown cause. So the zero of these shifts is unsure by about that much, and those from the blank were mostly more negative than the measured ones. This layer's mean shift is negative from the blank and positive from the stack with no layer, so the calculation doesn't show which way it moves a threshold.", "threshold_shift_of_all_cells_V": {"mean": -0.136, "standard_error": 0.066, "cells": 128, "mean_from_the_stack_with_no_layer": 0.129}, "r2SCAN": {"vacuum_step_hafnia_less_silica_eV": -0.358, "slab_gap_eV": 4.331, "highest_filled_state_shares": {"O": 0.93, "Si": 0.0, "Hf": 0.01, "Y": 0.02, "Sc": 0.04}, "lowest_empty_state_shares": {"O": 0.36, "Si": 0.02, "Hf": 0.24, "Y": 0.0, "Sc": 0.38}, "threshold_shift_V": -1.264, "largest_force_left_eV_per_angstrom": 0.074, "dopants": {"Sc": {"effective_coordination_number": 4.72, "oxygen_bond_angstrom": 2.067, "share_of_its_oxygens_on_Si": 0.46, "share_of_its_oxygens_on_Hf": 0.46}, "Y": {"effective_coordination_number": 5.02, "oxygen_bond_angstrom": 2.241, "share_of_its_oxygens_on_Si": 0.36, "share_of_its_oxygens_on_Hf": 0.36}}, "Si_O_Si_bridges": 41, "oxygens_on_one_Si": 13, "O_O_bonds": 0}, "structure_from_the_learned_potentials": {"cell_angstrom": [10.5, 10.5, 29.0], "elements": "O Si O Si O O O Si Si Si Si O O O O O O O Si O O O O O O O O Si Si O O O Si Si Si Si O O O O O Si O Si Si O O Si O O O Si Si Si O O Si O O O O O O O O O O Si Si O O Si O O O O Hf O Hf O Hf O O O O O O O Hf O O O O Hf O Hf Hf Hf Hf Hf O O O O O O O O Hf Hf O O O O O O O O Hf Hf O O Hf O Hf O O Hf O Hf O Hf O O Hf O Hf O Hf Hf O Hf O O Y Sc O O Sc O Sc O O O Sc Sc O Y O O O Sc O O", "tags": "11100011011101111000110011011101001011001111000111100000000100000100000112211211111112122112122122112222121111211122211212222222211211212212112211111111111111111111", "positions_angstrom": [[9.696, 8.704, 14.219], [2.868, 2.197, 12.438], [6.267, 2.833, 9.596], [8.991, 2.382, 6.562], [5.299, 9.043, 7.461], [9.316, 6.219, 5.476], [2.574, 7.93, 17.59], [8.363, 0.336, 11.917], [4.609, 7.704, 8.044], [2.079, 5.033, 11.523], [6.004, 4.245, 10.338], [1.671, 10.202, 10.176], [9.418, 9.768, 7.823], [1.565, 1.597, 13.18], [6.985, 5.416, 9.859], [2.943, 6.388, 11.397], [4.507, 5.032, 9.89], [3.86, 3.095, 8.349], [1.38, 1.75, 6.921], [6.755, 5.609, 5.468], [1.261, 9.029, 12.462], [4.58, 7.663, 9.661], [10.026, 8.776, 5.475], [5.055, 3.831, 6.209], [5.887, 3.995, 11.897], [8.08, 1.117, 10.5], [8.08, 2.36, 7.916], [4.446, 6.706, 10.956], [9.62, 5.403, 11.812], [8.896, 6.735, 12.423], [10.437, 7.407, 7.673], [7.97, 9.259, 12.195], [5.292, 5.45, 6.142], [2.692, 6.386, 6.493], [2.618, 0.845, 9.621], [8.342, 5.941, 9.101], [7.455, 7.728, 14.426], [9.486, 5.489, 10.155], [0.071, 2.704, 6.834], [8.96, 0.892, 5.857], [1.99, 4.402, 10.001], [0.564, 9.594, 11.161], [9.316, 3.97, 12.475], [10.296, 4.387, 16.164], [9.948, 10.167, 6.325], [8.339, 5.241, 7.661], [8.464, 3.611, 5.643], [7.328, 1.665, 9.182], [9.87, 1.192, 14.542], [1.085, 3.613, 15.474], [5.317, 7.011, 12.214], [4.161, 2.634, 6.827], [5.199, 0.071, 7.976], [8.218, 5.172, 6.042], [0.951, 0.298, 6.322], [2.693, 2.35, 6.155], [10.4, 7.28, 6.042], [2.547, 5.174, 7.586], [3.906, 0.121, 8.954], [10.227, 8.634, 10.136], [8.208, 7.57, 8.942], [5.4, 6.366, 7.509], [3.919, 6.022, 5.458], [6.625, 0.3, 8.683], [1.715, 1.569, 8.484], [3.032, 1.816, 10.85], [4.995, 1.237, 6.85], [9.597, 8.398, 8.673], [3.162, 4.442, 8.914], [3.12, 7.67, 7.387], [1.366, 6.71, 5.641], [8.502, 8.086, 13.236], [3.451, 6.088, 15.186], [1.852, 9.748, 23.537], [1.853, 6.25, 23.542], [9.072, 3.695, 15.393], [3.923, 4.557, 19.419], [1.85, 2.748, 23.538], [6.672, 9.669, 18.114], [10.225, 6.299, 19.74], [4.148, 0.946, 19.334], [2.933, 6.247, 19.667], [7.702, 9.884, 16.365], [5.493, 6.153, 19.768], [5.784, 1.03, 18.012], [4.257, 4.501, 21.528], [8.229, 9.888, 19.342], [9.507, 4.506, 21.527], [3.003, 7.999, 23.113], [5.404, 9.753, 19.874], [0.243, 9.786, 19.786], [9.51, 7.998, 21.528], [0.712, 5.575, 12.11], [3.0, 0.999, 23.11], [6.778, 1.001, 21.724], [2.106, 6.305, 16.56], [0.417, 9.748, 22.008], [5.668, 6.25, 22.012], [3.908, 7.971, 19.39], [9.524, 8.203, 19.292], [9.504, 1.005, 21.525], [1.532, 4.501, 21.723], [9.543, 9.752, 23.476], [9.541, 2.753, 23.478], [5.383, 2.724, 19.944], [9.545, 6.25, 23.484], [5.354, 4.264, 17.871], [7.977, 7.61, 17.963], [1.58, 9.834, 17.749], [9.545, 4.373, 19.447], [6.782, 4.502, 21.722], [3.138, 0.744, 17.47], [0.217, 2.752, 19.951], [5.381, 8.056, 17.932], [4.253, 1.0, 21.528], [7.104, 6.25, 23.541], [4.294, 9.751, 23.486], [2.88, 9.742, 19.432], [6.845, 2.852, 18.528], [8.249, 1.001, 23.11], [2.96, 2.726, 19.146], [4.294, 6.248, 23.481], [8.253, 7.999, 23.112], [1.537, 8.0, 21.722], [3.0, 4.498, 23.112], [7.101, 2.752, 23.539], [6.784, 7.999, 21.724], [5.664, 2.751, 22.012], [7.103, 9.749, 23.538], [9.563, 1.145, 19.306], [0.579, 1.143, 17.838], [5.665, 9.749, 22.013], [8.344, 1.741, 17.68], [4.723, 9.517, 15.04], [0.414, 2.751, 22.009], [8.205, 2.741, 19.943], [8.251, 4.501, 23.111], [1.528, 1.0, 21.721], [2.019, 2.661, 17.3], [0.416, 6.251, 22.012], [2.807, 4.705, 17.49], [6.459, 6.206, 17.914], [4.259, 8.006, 21.531], [4.291, 2.75, 23.48], [8.031, 1.559, 15.522], [10.475, 2.909, 13.82], [6.166, 2.954, 15.078], [2.678, 3.844, 12.461], [4.672, 4.278, 15.904], [5.941, 6.006, 16.035], [8.828, 8.297, 16.045], [10.351, 8.646, 17.456], [10.014, 0.234, 11.838], [7.877, 4.743, 18.324], [3.632, 0.533, 15.357], [0.646, 10.217, 13.963], [7.586, 1.221, 13.053], [5.228, 7.515, 14.464], [3.491, 2.635, 15.92], [0.108, 6.001, 16.071], [1.804, 10.083, 15.611], [6.014, 2.517, 13.18], [0.088, 3.973, 17.722], [4.172, 1.69, 13.26]]}, "structure_after_r2SCAN": {"cell_angstrom": [10.5, 10.5, 29.0], "elements": "O Si O Si O O O Si Si Si Si O O O O O O O Si O O O O O O O O Si Si O O O Si Si Si Si O O O O O Si O Si Si O O Si O O O Si Si Si O O Si O O O O O O O O O O Si Si O O Si O O O O Hf O Hf O Hf O O O O O O O Hf O O O O Hf O Hf Hf Hf Hf Hf O O O O O O O O Hf Hf O O O O O O O O Hf Hf O O Hf O Hf O O Hf O Hf O Hf O O Hf O Hf O Hf Hf O Hf O O Y Sc O O Sc O Sc O O O Sc Sc O Y O O O Sc O O", "tags": "11100011011101111000110011011101001011001111000111100000000100000100000112211211111112122112122122112222121111211122211212222222211211212212112211111111111111111111", "positions_angstrom": [[9.653, 8.688, 13.931], [2.871, 2.187, 12.363], [6.277, 2.822, 9.623], [8.991, 2.382, 6.562], [5.299, 9.043, 7.461], [9.316, 6.219, 5.476], [2.55, 7.943, 17.25], [8.376, 0.252, 11.781], [4.609, 7.704, 8.044], [2.085, 4.984, 11.516], [6.007, 4.248, 10.343], [1.658, 10.16, 10.074], [9.418, 9.768, 7.823], [1.526, 1.612, 13.021], [7.01, 5.402, 9.879], [2.874, 6.382, 11.348], [4.507, 5.055, 9.867], [3.86, 3.095, 8.349], [1.38, 1.75, 6.921], [6.755, 5.609, 5.468], [1.38, 9.004, 12.368], [4.528, 7.674, 9.646], [10.026, 8.776, 5.475], [5.055, 3.831, 6.209], [5.81, 4.011, 11.884], [8.187, 1.105, 10.4], [8.08, 2.36, 7.916], [4.386, 6.675, 10.903], [9.594, 5.31, 11.68], [8.887, 6.66, 12.243], [10.437, 7.407, 7.673], [7.931, 9.178, 11.933], [5.292, 5.45, 6.142], [2.692, 6.386, 6.493], [2.609, 0.825, 9.595], [8.342, 5.941, 9.101], [7.42, 7.678, 14.192], [9.57, 5.472, 10.034], [0.071, 2.704, 6.834], [8.96, 0.892, 5.857], [1.987, 4.37, 9.989], [0.614, 9.531, 11.098], [9.16, 3.862, 12.2], [10.208, 4.448, 15.812], [9.948, 10.167, 6.325], [8.339, 5.241, 7.661], [8.464, 3.611, 5.643], [7.337, 1.665, 9.167], [9.849, 1.178, 14.351], [1.015, 3.716, 15.116], [5.299, 6.974, 12.122], [4.161, 2.634, 6.827], [5.199, 0.071, 7.976], [8.218, 5.172, 6.042], [0.951, 0.298, 6.322], [2.693, 2.35, 6.155], [10.4, 7.28, 6.042], [2.547, 5.174, 7.586], [3.906, 0.121, 8.954], [10.261, 8.553, 10.119], [8.208, 7.57, 8.942], [5.4, 6.366, 7.509], [3.919, 6.022, 5.458], [6.625, 0.3, 8.683], [1.715, 1.569, 8.484], [3.03, 1.818, 10.783], [4.995, 1.237, 6.85], [9.597, 8.398, 8.673], [3.162, 4.442, 8.914], [3.12, 7.67, 7.387], [1.366, 6.71, 5.641], [8.453, 8.026, 13.003], [3.359, 6.162, 14.871], [1.808, 9.775, 23.15], [1.809, 6.278, 23.154], [8.998, 3.705, 15.072], [3.857, 4.592, 19.062], [1.807, 2.775, 23.15], [6.629, 9.666, 17.752], [10.18, 6.311, 19.364], [4.123, 0.98, 18.966], [2.881, 6.282, 19.313], [7.732, 9.844, 16.054], [5.439, 6.193, 19.399], [5.748, 1.035, 17.62], [4.214, 4.528, 21.14], [8.193, 9.888, 18.975], [9.463, 4.533, 21.139], [2.959, 8.026, 22.726], [5.374, 9.767, 19.486], [0.213, 9.808, 19.407], [9.467, 8.025, 21.141], [0.672, 5.356, 12.141], [2.956, 1.026, 22.723], [6.734, 1.028, 21.337], [2.005, 6.351, 16.219], [0.373, 9.776, 21.621], [5.624, 6.277, 21.625], [3.882, 7.985, 19.013], [9.488, 8.214, 18.936], [9.46, 1.032, 21.138], [1.488, 4.528, 21.336], [9.5, 9.78, 23.089], [9.498, 2.78, 23.09], [5.339, 2.735, 19.556], [9.501, 6.277, 23.096], [5.289, 4.295, 17.534], [7.948, 7.588, 17.635], [1.55, 9.848, 17.462], [9.485, 4.394, 19.075], [6.738, 4.529, 21.334], [3.073, 0.799, 17.176], [0.166, 2.781, 19.557], [5.35, 8.054, 17.528], [4.21, 1.027, 21.14], [7.06, 6.277, 23.153], [4.25, 9.778, 23.098], [2.861, 9.758, 19.099], [6.797, 2.876, 18.153], [8.205, 1.028, 22.722], [2.901, 2.772, 18.798], [4.25, 6.275, 23.094], [8.21, 8.026, 22.724], [1.493, 8.027, 21.334], [2.956, 4.525, 22.724], [7.057, 2.779, 23.151], [6.74, 8.026, 21.336], [5.62, 2.778, 21.624], [7.059, 9.776, 23.151], [9.512, 1.157, 18.948], [0.521, 1.157, 17.476], [5.621, 9.776, 21.625], [8.311, 1.74, 17.364], [4.828, 9.612, 14.891], [0.371, 2.778, 21.621], [8.139, 2.775, 19.579], [8.208, 4.528, 22.724], [1.485, 1.027, 21.334], [1.92, 2.706, 16.993], [0.373, 6.278, 21.624], [2.759, 4.764, 17.124], [6.411, 6.198, 17.559], [4.215, 8.033, 21.143], [4.247, 2.777, 23.093], [7.975, 1.459, 15.271], [10.383, 2.889, 13.574], [6.106, 2.863, 14.9], [2.807, 3.838, 12.409], [4.552, 4.312, 15.602], [5.88, 5.966, 15.694], [8.826, 8.215, 15.766], [10.347, 8.628, 17.114], [10.028, 0.135, 11.767], [7.832, 4.752, 17.939], [3.647, 0.577, 15.133], [0.622, 10.206, 13.81], [7.55, 1.108, 12.893], [5.174, 7.576, 14.304], [3.373, 2.676, 15.601], [-0.033, 6.072, 15.732], [1.84, 10.06, 15.355], [5.996, 2.434, 13.032], [0.046, 4.015, 17.357], [4.16, 1.593, 13.135]]}, "run_times": ["melt and quench of 2 cells with the learned potential PET-MAD, 64 runs (164 atoms): 3,015 to 5,520 s each on 4 vCPUs (AMD EPYC, Intel Xeon).", "r²SCAN relaxation, 128 runs (164 atoms): 101 to 997 s each on 16 vCPUs (AMD EPYC, Intel Xeon).", "HSE06 single point, 4 runs (164 atoms): 421 to 898 s each on 16 vCPUs (AMD EPYC, Intel Xeon)."]}